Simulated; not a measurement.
{"formula": "TlInTe2", "space_group": "I4/mcm", "property": "sound speeds, the Debye temperature, and rough estimates of the thermal conductivity", "method": {"name": "Christoffel's equation for sound, starting from the crystal as relaxed in BEEF-vdW", "program": "VASP 6.6.1", "run_in": "BEEF-vdW", "by_quantity": ["Debye temperature, longitudinal speed of sound, transverse speed of sound: BEEF-vdW, from the elastic constants"], "in_general": "The elastic constants, from strained cells in the ground state's own method, give the speeds and the Debye temperature. Cahill's model gives the conductivity of a glass, and Slack's formula a rough one for the crystal, with no scattering calculated and the anharmonicity guessed from Poisson's ratio. In our test on 51 measured crystals, with r²SCAN's elastic constants, Slack's was typically off by a factor of 2.6, either way. The ground state's own program gives the stresses. Our own scripts fit the elastic constants to them, and apply the published formulas."}, "notes": ["Its strongest bonds join up in one direction at most, so the forces between its chains, molecules, ions or lone atoms set most of its speeds. Vibrations, which are left out, would soften those forces."], "values": {"longitudinal_sound_speed_of_a_polycrystal_in_km/s": 2.24, "shear_sound_speed_of_a_polycrystal_in_km/s": 1.27, "Debye_mean_of_the_sound_speeds_in_km/s": 1.4, "highest_sound_speed_in_any_direction_in_km/s": 2.73, "lowest_sound_speed_in_any_direction_in_km/s": 1.05, "acoustic_impedance_of_a_polycrystal_in_MRayl": 14.8, "Debye_temperature_from_the_elastic_constants_in_K": 126, "least_lattice_thermal_conductivity_at_300_K_by_Cahill's_model_in_W/(m_K)": 0.24, "lattice_thermal_conductivity_at_300_K_by_Slack's_formula_in_W/(m_K)": 1.0}, "structure": {"cell": {"a": 8.824, "c": 7.403}, "sites": [["Tl", "4a", 0, 0, 0.25], ["In", "4b", 0, 0.5, 0.25], ["Te", "8h", 0.177, 0.677, 0]], "relaxed_in": "BEEF-vdW", "starting_structure": "a measured one from the Crystallography Open Database"}, "notes_on_the_results": {"notes": ["Sound, from the elastic constants by VASP's BEEF-vdW: in a polycrystal 2.24 km/s lengthwise and 1.27 in shear, from a bulk modulus of 19.0 GPa, a shear modulus of 10.7 GPa and a density of 6.62 g/cm³. Its acoustic impedance is 14.8 MRayl.", "The three waves' speeds in km/s are 2.06, 1.28 and 1.25 along a; 2.73, 1.28 and 1.28 along c. Over all directions they range from 1.05 to 2.73.", "Debye temperature: 126 K, from a mean speed of 1.40 km/s, which is over the single crystal's directions and weights the slowest waves most.", "Cahill's model gives 0.24 W/(m K) at 300 K for the conductivity that its lattice would have as a glass, which is roughly the least that it could have.", "Slack's formula gives 1 W/(m K) at 300 K, for 8 atoms in the primitive cell and a Grüneisen parameter of 1.56, which is only guessed from Poisson's ratio, 0.26. No scattering of phonons was calculated."]}, "run_times": {"this_calculation": ["The learned potential PET-OMat, finite-difference Hessian to precondition DFT's relaxation, 5 runs (8 atoms): 7 to 11 s each on 4 vCPUs (AMD EPYC), summing to 51 s.", "VASP, BEEF-vdW relaxation in a fixed cell for the elastic constants, 5 runs (8 atoms, 192 k-points): from 4.9 min (2 steps) to 12 min (4 steps) on 16 vCPUs, summing to 36 min.", "Together these used 9.5 vCPU-hours."]}}